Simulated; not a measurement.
{"film": "amorphous In–Ga oxide (In:Ga = 1:1)", "defect": "one added H", "method": "Plane-wave PAW DFT in VASP 6.6.1, with the potentials In_d, Ga_d_GW, Zn, O and H, at 450 eV, in a periodic amorphous cell of about 72 metal atoms, made self-consistent at the one k-point (¼, ¼, ¼). Each run begins with a rough one in PBEsol, which in a charged cell gives a BRMIX warning, as it starts from neutral atoms. Every run is a single point at a structure that r²SCAN relaxed in our DFT code, in a cell that a learned potential had quenched. A defect's structure is a minimum from a search about one site. It needn't be the lowest there, nor its charge the stable one. The cell has one defect for about 100 O, and a uniform background cancels any charge. Its O are matched to the perfect film's by the least movement, which also names any vacant site, and a distance from the defect is from the nearest of that site and its H. r²SCAN and LAK are meta-GGAs, and HSE06 is a screened hybrid. A quadrupole coupling, as NMR sees it, is C_Q = eQV_zz/h, where V_zz is the largest principal value in size of the electric field gradient at the nucleus, with the atoms at rest and no spin. η is that tensor's asymmetry, from 0 to 1, and near 1 the sign of C_Q means little. Q is 2.85783 for ²H, −25.58 for ¹⁷O, 772 for ¹¹⁵In, 107 for ⁷¹Ga and 122 for ⁶⁷Zn, in mb (Pyykkö, Mol. Phys. 116, 1328, 2018), the last good to 8%. The cores are frozen, so their polarisation is left out. The atoms described are any H, any hydroxyl's O, the nearest metal to any H on metal and, where electrons are trapped, the nearby metal or pair of metals whose spheres gain most s electrons in r²SCAN. Beside an H, those must also match the metals that hold the electrons in our DFT code. If that leaves no O or no metal, the most changed one is added, which is that within 4 Å whose 1s level the defect moves most, up or down. In, Ga and Zn count as bonded to O within 2.65, 2.35 and 2.5 Å, and to H within 2.45, 2.2 and 2.25, and H to O within 1.3.", "film's_making": "The film is modelled by 8 cubic, periodic and stoichiometric cells of 180 atoms, with no surface and no hydrogen of their own. A learned potential cooled each from a melt, at 10 K/ps from 1,900 to 700 K, at no pressure. r²SCAN relaxed the cells to zero pressure, though a cube keeps a shear stress of about 1 GPa, and aged them: it put a vacancy (neutral, and +2) or a proton at each O, or a hydride beside each metal atom, relaxed, undid that and relaxed again, and kept any form that was over 0.04 eV lower with no O–O or metal–metal bond. A wider search can still find lower ones. A sputtered or ALD film isn't made so, and its structure may differ.", "known_errors": "Against PySCF's r²SCAN with all electrons in 11 small molecules, the gradients at In, Ga and Zn were on average 10 to 12% too small with the usual potentials, and 2 to 4% with semicore ones, which free the next s and p shells. With either they were about 4% too small at O, and 3% too large at H. In four cells of amorphous InGaZnO₄, semicore potentials raised In's by 10%, Ga's by 9% and Zn's by 4%. No value here is corrected for that. In five defects' cells with the usual potentials, a cutoff of 600 eV or four k-points moved an element's in r²SCAN by under 1% on average. No larger cell was tried, and no second code has repeated a film.", "lab_check": "Against seven measured couplings of Zn, Ga and O in crystalline oxides and hydroxides, r²SCAN's median miss was 20%, which misses our bar of 15%, LAK's 20% and HSE06's 18%. r²SCAN's were 20 to 26% too small at three Ga, 43% at the one Zn, and up to 17% too large at three O. With semicore potentials, which we tried afterwards, its median miss was 18%. We found none at In or H, or in a film.", "series": "Quadrupole couplings: added H atoms in amorphous In–Ga oxide (In:Ga = 1:1)", "cell": {"name": "cell 2, site 170", "atoms_with_no_defect": "In36 Ga36 O108", "side_Å": 13.21, "film's_density_g/cm³": 6.02}, "charge": "+1", "hydrogen_is": "a hydroxyl", "atoms_within_4_Å_of_the_defect_or_described_below,_by_their_numbers_in_this_cell,_xyz_in_Å": "H 180: 0.00 0.00 0.00; O 134: -0.63 0.19 0.73; O 78: 1.34 -0.07 -1.28; In 30: 0.20 1.88 1.74; O 117: 0.25 2.55 -0.41; O 170: 2.05 0.69 1.63; Ga 66: 1.75 1.74 -1.33; In 13: -2.67 0.82 0.45; O 95: -1.09 -2.49 1.00; Ga 36: -1.05 -1.19 2.50; Ga 68: -1.85 -2.32 -0.66; Ga 45: 2.83 -1.13 -0.85; O 90: -2.96 -0.91 -0.68; O 113: -0.70 -2.43 -2.10; O 149: -0.05 0.45 3.40; O 146: 0.87 -1.93 2.72; In 4: 0.76 -1.31 -3.10; O 171: -2.70 -0.21 2.25; Ga 70: 1.66 -0.31 3.09; O 81: 2.56 -2.43 0.38; In 17: 0.75 -3.50 0.91; O 76: -2.19 2.54 1.81; O 89: 3.04 2.53 -0.25", "nuclei": [{"nucleus": "²H of atom 180", "is": "a hydroxyl's H", "neighbours_(and_how_many_O_each_metal_has)": "nearest O at 0.985 and 1.85 Å; its O has In at 2.13 Å (6 O), In at 2.16 Å (5 O), Ga at 2.28 Å (6 O)", "C_Q_MHz": {"r²SCAN": 0.231, "LAK": 0.23, "HSE06": 0.232}, "η": {"r²SCAN": 0.03, "LAK": 0.03, "HSE06": 0.03}}, {"nucleus": "¹⁷O of atom 134", "is": "a hydroxyl's O", "neighbours_(and_how_many_O_each_metal_has)": "In at 2.13 Å (6 O), In at 2.16 Å (5 O), Ga at 2.28 Å (6 O); H at 0.985 Å", "from_the_defect_Å": 0.99, "in_the_perfect_film": "Ga at 1.85 Å (5 O), In at 2.07 Å (5 O), In at 2.09 Å (6 O)", "moved_from_there_Å": 0.48, "in_the_perfect_film_in_r²SCAN": {"C_Q_MHz": -4.58, "η": 0.93}, "C_Q_MHz": {"r²SCAN": -5.57, "LAK": -5.79, "HSE06": -5.59}, "η": {"r²SCAN": 0.12, "LAK": 0.14, "HSE06": 0.11}}, {"nucleus": "¹¹⁵In of atom 13", "is": "the most changed metal within 4 Å", "neighbours": "O at 2.03, 2.07, 2.09, 2.16 and 2.25 Å; nearest metal In at 3.15 Å", "from_the_defect_Å": 2.83, "in_the_perfect_film": "O at 2.05, 2.06, 2.07, 2.11 and 2.29 Å; nearest metal In at 3.15 Å", "moved_from_there_Å": 0.09, "in_the_perfect_film_in_r²SCAN": {"C_Q_MHz": -255, "η": 0.99}, "C_Q_MHz": {"r²SCAN": 342, "LAK": 338, "HSE06": 362}, "η": {"r²SCAN": 0.73, "LAK": 0.74, "HSE06": 0.74}}], "other_atoms_within_4_Å": {"columns": "the atom (and its neighbours), its distance from the defect in Å, C_Q in MHz in the perfect film in r²SCAN, the same here in r²SCAN, LAK and HSE06, and η here in r²SCAN", "rows": ["O 78 (InGa2) 1.85 4.93 3.50 3.34 3.62 0.49", "In 30 (6 O) 2.57 -349 -340 -337 -358 0.48", "O 117 (In2Ga2, was InGa2) 2.60 4.17 4.01 3.77 4.12 0.66", "O 170 (In2Ga) 2.71 4.26 4.14 3.75 4.41 0.51", "Ga 66 (4 O) 2.80 18.0 22.0 22.2 22.9 0.34", "O 95 (InGa2) 2.90 5.72 5.78 5.39 5.99 0.40", "Ga 36 (6 O, was 5 O) 2.96 -23.3 -7.0 -7.1 -7.2 0.77", "Ga 68 (4 O) 3.04 21.9 18.4 18.4 19.2 0.13", "Ga 45 (4 O) 3.16 21.4 19.6 19.7 20.4 0.64", "O 90 (In2Ga) 3.17 4.44 4.29 3.79 4.58 0.76", "O 113 (In2Ga) 3.29 5.37 5.60 5.18 5.89 0.18", "O 149 (In2Ga2) 3.43 -2.04 1.37 1.40 1.29 0.17", "O 146 (In2Ga2) 3.44 4.36 4.15 3.90 4.31 0.15", "In 4 (6 O) 3.45 -237 -259 -255 -271 0.53", "O 171 (InGa2) 3.52 4.91 4.92 4.64 5.12 0.38", "Ga 70 (4 O) 3.52 11.2 18.2 18.1 18.9 0.52", "O 81 (In2Ga) 3.55 5.23 5.02 4.73 5.21 0.44", "In 17 (6 O) 3.69 -243 -218 -217 -230 0.89", "O 76 (In3Ga) 3.82 3.11 2.40 -2.25 2.53 0.93", "O 89 (In2Ga) 3.96 5.48 5.38 5.09 5.56 0.16"]}, "run_times": ["r²SCAN ground state, with core levels and field gradients, in VASP, 2 runs (180 to 181 atoms): 407 to 749 s each on 16 vCPUs (AMD EPYC).", "LAK ground state, with core levels and field gradients, in VASP (181 atoms): 557 s on 16 vCPUs (Intel Xeon).", "HSE06 ground state, with core levels and field gradients, in VASP (181 atoms): 2,381 s on 16 vCPUs (Intel Xeon)."]}